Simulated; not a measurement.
{"material": "amorphous Al₀.₈Ga₀.₂O₁.₅ on GaN", "family": "amorphous insulators on GaN and silicon carbide", "design": {"channel": "GaN", "host": "Al", "guest": "Ga", "share": 0.2, "nitrogen": 0}, "what": "one cell of amorphous Al₀.₈Ga₀.₂O₁.₅", "formula": "Al40Ga10O75", "method": "Quenched from the melt with the learned potential PET-MAD, which also gave the vibrations, and relaxed with its cell in r²SCAN (our DFT code). The gap with vibrations is from one snapshot, so its difference from the gap at rest is noisy. A gap is at Γ. It passes over one filled level for every 20 anions, and up to as many empty ones that are spread over fewer than ten atoms. Our DFT code is version 0.2.0, and VASP is version 6.6.1, in our patched build r10. PET-MAD gives forces in two ways, as the gradient of its energy and by a quicker direct prediction, which needn't agree with it. This cell was quenched with the gradient, and the glasses in the method's own check against measurements with the direct forces. The optical permittivity is from r²SCAN in VASP.", "check_against_measurements": {"summary": "Barriers for holes were compared with 18 photoemission values from three groups, mostly of simple oxides on GaN. A change of insulator within one group's values was 0.63 eV off, against 1.03 eV for predicting no change, but among the metal oxides alone it was hardly better than predicting no change. Barriers for electrons failed the same check (1.6 eV off, no better than no change), and oxynitrides, the interface's own dipole and the other properties are unchecked.", "properties": {"barrier for holes": {"bar": "missed, with an error in a change of 0.63 eV, where 0.5 was allowed and predicting no change gives 1.03", "least_change_taken_as_resolved": "0.65 eV"}}, "failed": {"barrier for electrons": "an error in a change of 1.63 eV, against a bar of 0.50 and 1.60 for predicting no change"}}, "known_limit": "Against 12 measured cases on GaN and SiC, ten of this method's conduction edges were within about 0.8 eV, as often high as low. MgO's was about 3 eV too low, and that of an oxide of Al and Ti 1.5 eV too high. So a change in the barrier for electrons between insulators was no better than predicting none.", "caveats": ["By our own rule, a cell is partly crystallised if its cations' strongest Bragg peak is over half a perfect crystal's. Glassy ones have 0.15 to 0.4 of it, and some lie between.", "The hybrid's gaps of these glasses can miss those of real films by about 2 eV either way. Silica's is 9.9 eV against a measured 8.9 (Afanas'ev and Stesmans, 2000), and MgO's barriers on GaN are 2.3 eV for holes and 0.1 for electrons, against a measured 1.2 and 2.8 (Supardan and colleagues, 2019)."], "quench_ps": 14.1, "partly_crystallised": false, "density_g_cm3": 3.535, "optical_permittivity_zz": 2.88, "gap_ev": {"r2scan": 4.053, "hse06": 5.166, "dielectric_dependent_pbe0": 6.899, "dielectric_dependent_pbe0_with_vibrations": 6.853}, "cations": {"Al": {"anions_around": 4.5, "median_bond_angstrom": 1.808}, "Ga": {"anions_around": 4.5, "median_bond_angstrom": 1.876}}, "largest_force_left_ev_angstrom": 0.032, "structure_from_learned_potential": {"lattice_angstrom": [[11.166, 0.0, 0.0], [0.0, 11.166, 0.0], [0.0, 0.0, 11.166]], "sites_fractional": [["Al", 0.6469, 0.3675, 0.869], ["O", 0.7779, 0.1297, 0.5491], ["O", 0.746, 0.8157, 0.8698], ["O", 0.4703, 0.4562, 0.5102], ["Al", 0.7824, 0.7539, 0.0135], ["O", 0.9424, 0.9713, 0.6915], ["O", 0.1965, 0.8526, 0.7481], ["Al", 0.5354, 0.4788, 0.1332], ["O", 0.9401, 0.2275, 0.3842], ["Ga", 0.557, 0.3705, 0.6208], ["Al", 0.7457, 0.7084, 0.584], ["O", 0.0399, 0.7545, 0.5768], ["O", 0.2675, 0.3623, 0.6378], ["Al", 0.933, 0.3429, 0.836], ["O", 0.2632, 0.5907, 0.4425], ["Al", 0.1594, 0.5077, 0.3574], ["O", 0.5554, 0.9857, 0.9054], ["O", 0.5813, 0.5561, 0.2714], ["O", 0.6418, 0.7115, 0.0842], ["O", 0.9032, 0.2047, 0.7614], ["O", 0.1216, 0.5286, 0.6198], ["Al", 0.478, 0.1178, 0.4972], ["O", 0.9592, 0.9102, 0.3582], ["Ga", 0.492, 0.0008, 0.0614], ["O", 0.8636, 0.6128, 0.6351], ["Al", 0.6544, 0.1105, 0.8574], ["O", 0.7495, 0.2599, 0.2838], ["O", 0.5512, 0.1586, 0.3669], ["Al", 0.6091, 0.2148, 0.2344], ["O", 0.346, 0.3692, 0.029], ["Al", 0.8353, 0.9408, 0.8132], ["Al", 0.7049, 0.9849, 0.5686], ["O", 0.3953, 0.6333, 0.6599], ["Al", 0.4624, 0.7694, 0.5964], ["Al", 0.4528, 0.2572, 0.0319], ["O", 0.3135, 0.816, 0.5206], ["Al", 0.28, 0.8396, 0.134], ["Al", 0.0177, 0.6311, 0.6773], ["O", 0.2649, 0.9664, 0.9216], ["O", 0.8718, 0.6307, 0.0273], ["Al", 0.325, 0.9466, 0.7716], ["Al", 0.2612, 0.5988, 0.1388], ["Al", 0.5749, 0.9912, 0.316], ["O", 0.6806, 0.2419, 0.7595], ["O", 0.1008, 0.1923, 0.6056], ["Al", 0.556, 0.5606, 0.4318], ["O", 0.2947, 0.5418, 0.8493], ["Al", 0.2254, 0.3532, 0.1373], ["O", 0.4852, 0.2187, 0.6192], ["Al", 0.8251, 0.4819, 0.5395], ["O", 0.2439, 0.2395, 0.2501], ["O", 0.9716, 0.0755, 0.1425], ["O", 0.2978, 0.727, 0.2454], ["O", 0.1282, 0.3752, 0.4414], ["Ga", 0.9132, 0.5865, 0.2584], ["O", 0.2168, 0.7239, 0.0346], ["Al", 0.3374, 0.7201, 0.3949], ["O", 0.4259, 0.8484, 0.0684], ["Al", 0.8033, 0.1552, 0.3943], ["O", 0.8045, 0.7043, 0.2876], ["O", 0.7112, 0.3669, 0.5654], ["O", 0.5345, 0.445, 0.7745], ["Al", 0.0941, 0.3666, 0.6149], ["O", 0.7947, 0.0566, 0.9258], ["Al", 0.0558, 0.9964, 0.2657], ["O", 0.8245, 0.876, 0.1165], ["Al", 0.6525, 0.6972, 0.2421], ["Al", 0.8876, 0.9924, 0.0353], ["O", 0.89, 0.4755, 0.3951], ["O", 0.9243, 0.3746, 0.6208], ["O", 0.7976, 0.4319, 0.848], ["O", 0.5796, 0.2331, 0.944], ["O", 0.4243, 0.5888, 0.0887], ["O", 0.2931, 0.0654, 0.6702], ["O", 0.1621, 0.4977, 0.0298], ["O", 0.3742, 0.1215, 0.0512], ["O", 0.6172, 0.7591, 0.6566], ["O", 0.2595, 0.4733, 0.2369], ["O", 0.158, 0.2392, 0.0286], ["O", 0.4501, 0.8762, 0.7199], ["O", 0.6971, 0.5895, 0.4928], ["Ga", 0.0049, 0.2328, 0.0854], ["Al", 0.1655, 0.6197, 0.9217], ["O", 0.9074, 0.3164, 0.9924], ["Ga", 0.3353, 0.2252, 0.6912], ["Al", 0.1778, 0.8266, 0.5952], ["Al", 0.5937, 0.8484, 0.799], ["O", 0.3287, 0.1144, 0.4525], ["O", 0.1112, 0.956, 0.5395], ["O", 0.6277, 0.8423, 0.2892], ["Ga", 0.8057, 0.8745, 0.2871], ["Ga", 0.2997, 0.0886, 0.2829], ["O", 0.5597, 0.9801, 0.5024], ["O", 0.1272, 0.0955, 0.3664], ["O", 0.9674, 0.9064, 0.9245], ["O", 0.7452, 0.0178, 0.3488], ["O", 0.5197, 0.3226, 0.1668], ["O", 0.605, 0.0724, 0.1603], ["O", 0.4171, 0.9774, 0.2653], ["O", 0.3115, 0.2378, 0.8508], ["O", 0.1039, 0.085, 0.8478], ["Al", 0.4955, 0.7146, 0.0249], ["Al", 0.1936, 0.086, 0.5275], ["O", 0.0704, 0.606, 0.2738], ["O", 0.4868, 0.7027, 0.4443], ["Ga", 0.2985, 0.5169, 0.5859], ["O", 0.694, 0.9851, 0.7293], ["Al", 0.881, 0.3545, 0.2918], ["O", 0.0866, 0.3691, 0.8028], ["Al", 0.0197, 0.1139, 0.7184], ["Al", 0.112, 0.9239, 0.8649], ["Al", 0.9627, 0.8905, 0.5329], ["Al", 0.4426, 0.5788, 0.7998], ["O", 0.0347, 0.3304, 0.216], ["O", 0.0571, 0.6634, 0.8235], ["O", 0.8025, 0.8544, 0.5377], ["O", 0.8344, 0.4603, 0.1809], ["O", 0.1866, 0.9548, 0.1879], ["Al", 0.0991, 0.2533, 0.3453], ["O", 0.6374, 0.4612, 0.0099], ["Ga", 0.8131, 0.4785, 0.0169], ["O", 0.5131, 0.7033, 0.8712], ["Al", 0.7994, 0.2578, 0.649], ["Al", 0.2396, 0.1273, 0.9454], ["Ga", 0.2296, 0.3886, 0.8949]]}, "structure_after_r2scan": {"lattice_angstrom": [[11.064, -0.063, -0.08], [-0.063, 11.178, -0.244], [-0.08, -0.244, 11.311]], "sites_fractional": [["Al", 0.6443, 0.3644, 0.8628], ["O", 0.7792, 0.1243, 0.5495], ["O", 0.75, 0.8153, 0.8701], ["O", 0.4694, 0.4527, 0.4989], ["Al", 0.783, 0.7498, 0.01], ["O", 0.9468, 0.9709, 0.6937], ["O", 0.1973, 0.8614, 0.7407], ["Al", 0.5162, 0.4732, 0.124], ["O", 0.9357, 0.2277, 0.3896], ["Ga", 0.5536, 0.3742, 0.6111], ["Al", 0.7469, 0.7057, 0.5819], ["O", 0.0377, 0.7534, 0.5734], ["O", 0.268, 0.3646, 0.639], ["Al", 0.935, 0.3441, 0.8442], ["O", 0.2614, 0.5877, 0.4411], ["Al", 0.1555, 0.5044, 0.3533], ["O", 0.559, 0.9866, 0.8974], ["O", 0.573, 0.5537, 0.2644], ["O", 0.6423, 0.7103, 0.0787], ["O", 0.9039, 0.2088, 0.7613], ["O", 0.1224, 0.531, 0.6237], ["Al", 0.4762, 0.1117, 0.5002], ["O", 0.9541, 0.911, 0.3567], ["Ga", 0.4911, 0.0027, 0.0447], ["O", 0.8636, 0.6132, 0.6375], ["Al", 0.6625, 0.1088, 0.852], ["O", 0.7413, 0.2563, 0.2963], ["O", 0.5375, 0.1477, 0.3651], ["Al", 0.6022, 0.2081, 0.2418], ["O", 0.3681, 0.3787, 0.0434], ["Al", 0.8414, 0.9388, 0.8141], ["Al", 0.7046, 0.9814, 0.5719], ["O", 0.3975, 0.6295, 0.6572], ["Al", 0.4636, 0.7646, 0.597], ["Al", 0.4665, 0.2571, 0.0299], ["O", 0.3152, 0.8127, 0.5226], ["Al", 0.2965, 0.849, 0.1562], ["Al", 0.0199, 0.6368, 0.678], ["O", 0.2718, 0.9774, 0.9127], ["O", 0.8686, 0.6255, 0.0259], ["Al", 0.3298, 0.9523, 0.7663], ["Al", 0.2565, 0.6036, 0.1361], ["Al", 0.5666, 0.9846, 0.3075], ["O", 0.6806, 0.2364, 0.7556], ["O", 0.1, 0.193, 0.6109], ["Al", 0.5558, 0.5564, 0.4237], ["O", 0.3001, 0.5486, 0.8507], ["Al", 0.255, 0.3385, 0.1489], ["O", 0.4821, 0.2228, 0.6157], ["Al", 0.8253, 0.4784, 0.5412], ["O", 0.2486, 0.2345, 0.2597], ["O", 0.9748, 0.0793, 0.1431], ["O", 0.2981, 0.7262, 0.2511], ["O", 0.1312, 0.3778, 0.4431], ["Ga", 0.9069, 0.582, 0.2675], ["O", 0.2204, 0.7349, 0.0431], ["Al", 0.3379, 0.7153, 0.3974], ["O", 0.4288, 0.8523, 0.0639], ["Al", 0.8008, 0.1511, 0.3978], ["O", 0.7988, 0.7027, 0.2839], ["O", 0.7108, 0.3635, 0.5671], ["O", 0.5344, 0.4437, 0.7676], ["Al", 0.093, 0.3691, 0.6208], ["O", 0.8, 0.0574, 0.9267], ["Al", 0.0495, 0.9973, 0.2667], ["O", 0.8279, 0.8755, 0.1134], ["Al", 0.6463, 0.6917, 0.2336], ["Al", 0.8902, 0.9921, 0.0354], ["O", 0.8886, 0.4742, 0.3982], ["O", 0.9245, 0.3738, 0.6189], ["O", 0.7965, 0.427, 0.854], ["O", 0.5865, 0.2295, 0.9389], ["O", 0.4206, 0.5982, 0.088], ["O", 0.2956, 0.0719, 0.6733], ["O", 0.164, 0.5124, 0.0195], ["O", 0.3784, 0.1284, 0.0459], ["O", 0.6199, 0.7554, 0.6568], ["O", 0.255, 0.4748, 0.2305], ["O", 0.1685, 0.2484, 0.036], ["O", 0.4524, 0.8743, 0.7187], ["O", 0.6974, 0.5829, 0.4911], ["Ga", 0.0117, 0.2373, 0.0885], ["Al", 0.1714, 0.6359, 0.9219], ["O", 0.915, 0.3173, 0.9954], ["Ga", 0.3371, 0.2328, 0.6965], ["Al", 0.1774, 0.8272, 0.5909], ["Al", 0.5967, 0.8454, 0.7982], ["O", 0.3254, 0.1025, 0.4559], ["O", 0.1111, 0.9535, 0.5341], ["O", 0.6196, 0.837, 0.283], ["Ga", 0.8002, 0.8726, 0.2812], ["Ga", 0.292, 0.0803, 0.2911], ["O", 0.5594, 0.9778, 0.5054], ["O", 0.1209, 0.0987, 0.371], ["O", 0.9735, 0.9105, 0.9235], ["O", 0.7386, 0.0166, 0.3414], ["O", 0.5284, 0.3177, 0.1694], ["O", 0.5945, 0.0664, 0.1611], ["O", 0.403, 0.9612, 0.2643], ["O", 0.3136, 0.2536, 0.8558], ["O", 0.1043, 0.0932, 0.8516], ["Al", 0.4944, 0.7159, 0.0205], ["Al", 0.1896, 0.0869, 0.5297], ["O", 0.0655, 0.6047, 0.2795], ["O", 0.4885, 0.6982, 0.4461], ["Ga", 0.2951, 0.515, 0.5804], ["O", 0.7002, 0.9818, 0.7301], ["Al", 0.874, 0.3502, 0.2951], ["O", 0.0863, 0.3742, 0.8041], ["Al", 0.0203, 0.1168, 0.722], ["Al", 0.1163, 0.9302, 0.861], ["Al", 0.9614, 0.8881, 0.5283], ["Al", 0.4453, 0.579, 0.7945], ["O", 0.027, 0.3271, 0.2263], ["O", 0.0649, 0.6792, 0.8215], ["O", 0.801, 0.8516, 0.5353], ["O", 0.827, 0.4543, 0.1844], ["O", 0.1835, 0.9564, 0.1951], ["Al", 0.0934, 0.2536, 0.3505], ["O", 0.6259, 0.4572, 0.006], ["Ga", 0.8051, 0.4751, 0.0231], ["O", 0.5161, 0.7053, 0.8684], ["Al", 0.7998, 0.2578, 0.6495], ["Al", 0.2436, 0.1367, 0.9413], ["Ga", 0.2273, 0.4025, 0.9001]]}, "run_times": ["r²SCAN and HSE06 on the channel's crystal in our DFT code (4 atoms): 11 s on 16 vCPUs (Intel Xeon).", "melt and quench of the insulator on the channel with PET-MAD, 10 runs (302 atoms): 736 to 3,460 s each on 16 vCPUs (AMD EPYC, Intel Xeon).", "r²SCAN relaxation of the stack in our DFT code, 10 runs (392 atoms): 294 to 611 s each on 16 vCPUs (AMD EPYC, Intel Xeon).", "melt, quench and vibrations of the glass with PET-MAD, on its energy's gradient, 6 runs (125 atoms): 4,374 to 4,922 s each on 4 vCPUs (AMD EPYC).", "r²SCAN relaxation of the glass in our DFT code, 6 runs (125 atoms): 120 to 239 s each on 16 vCPUs (AMD EPYC, Intel Xeon).", "levels of the glass in our DFT code, once with HSE06 and twice with dielectric-dependent PBE0, 6 runs (125 atoms): 197 to 391 s each on 16 vCPUs (AMD EPYC, Intel Xeon)."]}